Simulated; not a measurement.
{"formula": "VOCl", "space_group": "Pmmn", "property": "a magnetic insulator's quasiparticle gap, and each spin's band edges", "method": {"name": "spin-polarised G₀W₀, starting from the crystal as relaxed in r²SCAN+U+rVV10 (U = 1 eV on V)", "program": "VASP 6.6.1; our DFT code", "settings": {"start": "HSE06"}, "as_run": ["G₀W₀ from HSE06, by VASP, on its structure and magnetic order from r²SCAN+U+rVV10, with the screening's full dependence on frequency and without spin–orbit coupling or phonons. The d orbitals of V are filled as in the ground state, but neither HSE06 nor G₀W₀ has a U.", "The shifts are those of like states in self-consistent r²SCAN+U, at the edges' k-points and others near them in energy. That run has a U of 4 eV, starts from the collinear filling of the d orbitals, and tries no other."], "by_quantity": ["band gap, least direct gap: G₀W₀ from HSE06", "band gap: G₀W₀ from HSE06 with spin–orbit coupling"], "spin_orbit_shift_from": {"band gap": "r²SCAN+U"}, "in_general": "One step of many-body perturbation theory corrects each spin's band edges, in the ground state's magnetic order. Multiplets and phonons are left out, as is spin–orbit coupling unless named. Against 15 magnets' measured, mostly optical gaps, G₀W₀ from r²SCAN missed by 0.35 eV on average. From HSE06 it was near for Mn²⁺, and otherwise 0.8–1.8 eV too wide. In one more, nearly gapless in r²SCAN, both were far too narrow. VASP calculates every self-energy. Our own scripts extrapolate its results in mesh and basis, carry the basis's effect from state to state by a fit, interpolate between k-points, and add spin–orbit shifts from r²SCAN+U, or else PBEsol+U.", "caveats": ["In tests on several magnets, a second GW code with other pseudopotentials gave gaps up to 0.6 eV wider or narrower, which the stated numerical error doesn't cover."]}, "caution": "Some of these results are doubtful; see the notes after them.", "structure": {"origin_choice": 2, "cell": {"a": 3.31, "b": 3.753, "c": 7.917}, "sites": [["V", "2a", 0.25, 0.25, 0.1166], ["O", "2b", 0.25, 0.75, 0.0457], ["Cl", "2b", 0.25, 0.75, 0.6687]], "relaxed_in": "r²SCAN+U+rVV10 (U = 1 eV on V)", "starting_structure": "a measured one from the Crystallography Open Database"}, "values": {"band_gap_by_G₀W₀_from_HSE06_in_eV": 3.58, "least_direct_gap_within_one_spin_by_G₀W₀_from_HSE06_in_eV": 3.65, "splitting_of_the_conduction_edge_between_the_spins_by_G₀W₀_from_HSE06_in_eV": 0, "splitting_of_the_valence_edge_between_the_spins_by_G₀W₀_from_HSE06_in_eV": 0, "edges_in_opposite_spins_by_G₀W₀_from_HSE06": false, "band_gap_of_the_HSE06_run_from_which_G₀W₀_starts_in_eV": 3.05, "margin_from_the_conduction_edge_up_to_the_lowest_empty_d_level_by_G₀W₀_from_HSE06_in_eV": 0, "band_gap_by_G₀W₀_from_HSE06_with_spin–orbit_coupling_in_eV": 3.57, "splitting_of_the_conduction_edge_between_the_spins_by_G₀W₀_from_HSE06_with_spin–orbit_coupling_in_eV": 0, "margin_from_the_conduction_edge_up_to_the_lowest_empty_d_level_by_G₀W₀_from_HSE06_with_spin–orbit_coupling_in_eV": 0}, "notes_on_the_results": {"notes": ["G₀W₀ from HSE06, by VASP, on its structure and magnetic order from r²SCAN+U+rVV10, with the screening's full dependence on frequency and without spin–orbit coupling or phonons. The d orbitals of V are filled as in the ground state, but neither HSE06 nor G₀W₀ has a U.", "Band gap by G₀W₀: 3.58 eV, indirect. The least direct gap is 3.65 eV. That is in the zone of the magnetic cell, which is twice as large as the crystal's primitive cell and folds its bands.", "By their charge within the atoms' spheres, at the nearest k-points that were calculated, the states at the top are 62% V d, 15% O p and 10% Cl p, and those at the bottom 77% V d. In these runs HSE06's own gap is 3.05 eV. The electrons' permittivity ε∞, in the RPA on HSE06's orbitals, is 3.4 on the finest mesh. The quasiparticles' weights Z are 0.76 at the top and 0.76 at the bottom.", "Convergence: meshes of 8 and 12 k-points, with the screening and the empty bands cut off at 100 eV, put the two edge states 3.73 eV apart. Extrapolating the mesh changes that by −0.05 eV, and extrapolating the basis by −0.10 eV. These steps are numerical, and only their sum is G₀W₀'s gap. The basis's effect was found by G₀W₀ from r²SCAN+U on a coarse mesh, in the chemical cell with parallel spins, with cutoffs of up to 400 eV, and carried to these states by a fit on their orbitals. The gap's numerical error is about ±0.20 eV, mostly from the basis.", "With spin–orbit coupling and the spins along c, the gap is 3.57 eV. The shifts are those of like states in self-consistent r²SCAN+U, at the edges' k-points and others near them in energy. That run has a U of 4 eV, starts from the collinear filling of the d orbitals, and tries no other."], "on_the_method": {"caveats": ["Its least direct gap is in the zone of its magnetic cell, which is larger than the crystal's primitive cell and folds its bands, so an indirect gap can appear direct.", "The gap's numerical error is about ±0.20 eV, mostly from the basis."], "uncertainty_of_the_calculation": {"band gap": "0.2 eV"}}}, "run_times": {"this_calculation": ["Our DFT code, r²SCAN+U+rVV10 single point with band energies (12 atoms, 192 k-points, bands at 5 k-points, spin-polarised): 6 s on 16 vCPUs (AMD EPYC)."]}}